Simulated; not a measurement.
{"formula": "Ca2RhAu", "space_group": "P4/mmm", "property": "optical response and colour of a metal", "method": {"name": "r²SCAN", "program": "dft", "known_error": "In our tests on 21 metals, its reflectance near 633 nm missed the measured one by 4 percentage points in the median, but by 19 to 28 in copper, TiN and AuAl₂, and in an earlier test by 38 in VN."}, "notes": ["The spectrum is that of independent particles, without local fields or spin–orbit coupling. The free electrons' damping isn't calculated, but taken as 0.1 eV. The transitions between bands are smeared by 0.1 eV, and their lifetimes, which would smooth peaks and dips, are left out.", "A reflectance is a flat surface's at normal incidence, and the colour is that of its mirror reflection in daylight. They and ε are means over polarisations. The film is free-standing and has that mean ε, and the sunlight is AM1.5G. The sphere is far smaller than the wavelength, and a value for a range is a mean over photon energy. The dip is the lowest clear local minimum from 390 to 750 nm, and its place is only rough.", "r²SCAN puts the filled d bands of Au too high, so any transitions from them begin too low, in a true metal by some tenths of an eV.", "The lowest plasmon is taken as the first energy at which ε₁ rises through zero with an ε₂ under 2, or under 5 if that zero is sharp. The strongest peak of energy loss can lie far higher. Over 8 eV ε₁ often grazes zero, so the plasmon can be many eV wide, and another zero could have counted. Its energy hasn't been tested against measurement."], "values": {"unscreened_plasma_energy_of_free_electrons_eV": 4.22, "least_unscreened_plasma_energy_over_polarisations_eV": 4.02, "polarisation_of_plasmon_and_onset": "along c", "lowest_plasmon_eV": 11.0, "interband_onset_eV": null, "reflectance_percent": {"450 nm": 60, "550 nm": 58, "633 nm": 68, "650 nm": 69}, "permittivity_at_633_nm": {"ε1": -11, "ε2": 11}, "dip_in_reflectance": {"wavelength_nm": 530, "reflectance_percent": 57}, "interband_ε2": {"0.5 eV": 46, "0.75 eV": 45, "1 eV": 50, "1.25 eV": 34, "1.5 eV": 22, "2 eV": 10, "3 eV": 5.4, "5 eV": 5.4}, "plasmonic_quality_−ε1/ε2_at_633_nm": 0.97, "colour_CIELAB": {"L*": 82, "a*": 4, "b*": 1, "C*": 4}, "sunlight_absorbed_by_an_opaque_piece_percent": 34, "daylight_through_a_10_nm_film_percent": 37, "width_of_hyperbolic_range_eV": 0.0, "absorption_of_a_small_sphere_in_water_um2_per_um3": {"400 to 700 nm": 30, "700 to 1350 nm": 4.7}, "mean_interband_ε2_from_800_to_2500_nm": 40}, "structure": {"cell": {"a": 3.445, "c": 7.257}, "sites": [["Ca", "2g", 0, 0, 0.2315], ["Rh", "1c", 0.5, 0.5, 0], ["Au", "1d", 0.5, 0.5, 0.5]], "relaxed_in": "r²SCAN", "starting_structure": "a calculated one from the Alexandria database"}, "ground_state": {"method": "r²SCAN", "program": "dft", "energy_above_hull_meV_per_atom": 49, "magnetic_order": "none"}, "notes_on_the_results": {"notes": ["The free electrons' plasma energy is 4.22 eV (4.0 across c and 4.6 along c). The plasmon is given for light polarised along c, where the crystal conducts best. That polarisation's ε₁ first rises through zero at 0.63 eV, but with an ε₂ of 30 that is too damped to count as a plasmon. The lowest zero that is sharp, or has little loss, is the plasmon at 11.00 eV.", "Up to 8 eV, the mean ε₂ of the transitions between bands has a local peak of 6.4 at 5.2 eV. For light polarised along c, the ε₂ of the transitions between bands is already over 1 at 0.3 eV, the lowest energy that is looked at, so no onset is given. A clear window, in which it stays under 1 just above the plasmon, is looked for only where the plasmon lies under 5 eV.", "At 633 nm, by axis, ε is −7.8 + 12i across c and −17 + 10i along c. Depending on the polarisation, it reflects 62% across c and 79% along c, a contrast of 17 points.", "Between 0.5 and 5 eV, a small sphere of it in water absorbs with its most prominent peak at 3.34 eV, where its cross-section for each volume is 72 μm² per μm³ and ε is −2.1 + 3.4i. The sphere's plasmon needs ε₁ near −3.5 and a small ε₂.", "From 5.13 eV to 5.76 eV, ε₁ is negative for one polarisation and positive for another, and that is the widest of several such stretches. But to count as hyperbolic it has to be larger in size than ε₂ in both, and no such range is 0.05 eV wide. Within that stretch it comes nearest at 5.32 eV, where ε is −0.64 + 5.1i across c and 1.2 + 7.7i along c.", "The remaining notes are on the crystal's structure and ground state.", "Spin–orbit coupling takes the ground state's density of states at the Fermi level from 0.26 to 0.32 per eV per atom."]}, "run_times": {"this_property": ["r²SCAN single point with independent-particle optics (4 atoms, 648 k-points, 324-point k-mesh for the optics, 70 bands, k·p interpolation between the k-points): 33 s on 4 vCPUs (AMD EPYC)."]}}